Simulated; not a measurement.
{"title": "Selective deposition: a molecule's loss from a full layer of SiMe₃(NMe₂) [(dimethylamino)trimethylsilane] on bare C54-TiSi₂(001), by heat", "notation": "A star marks what is bound to the surface. Where an atom or a bond is called the face's, it may be the layer's.", "scope": "Only a few sorts of loss were searched, and “the by-product” is whatever leaves the layer. The molecule's going back as it came isn't among them. What a scission leaves on the metal wasn't followed further.", "series": [{"series": "Selective deposition: a molecule's loss from a layer of SiMe₃(NMe₂) [(dimethylamino)trimethylsilane] on each surface, by heat", "what_changes": "the surface"}, {"series": "Selective deposition: a molecule's loss from a layer of each inhibitor on bare C54-TiSi₂(001), by heat", "what_changes": "the inhibitor"}], "method": {"slab": "The slab was cut from the bulk crystal, with 4 atomic layers. The lowest 2 are held at the bulk's places. It carries a layer of SiC₅H₁₄N and H from SiMe₃(NMe₂), held by C–Si and N–Ti bonds (SiMe₃(NMe₂) → SiC₅H₁₄N* + H*), with 2 in the cell, or 1.3 per nm². Learned potentials proposed that packing, and it's full by our own criterion. For each sort of loss up to three molecules were tried, from the half that the potential finds better held (or the nearest pairs, for a disulfide), and the easiest is given. A weaker one may go sooner, and the last ones later. For this record DFT relaxed all but the 48 held atoms of the slab's 140 (Ti₃₂Si₆₆C₁₀H₃₀N₂), in a periodic cell of 12.55 by 12.62 Å at 98° (1.57 nm²) that is 27.5 Å high.", "dft": "Plane-wave PAW DFT, with a cutoff of 510 eV (around which the plane waves fade out), a 2×2 mesh of k-points shifted from Γ by 0.5 and 0.5 of a step, Gaussian smearing of 0.2 eV and a dipole correction. Structures were converged on r²SCAN+rVV10's own forces, to 0.03 eV/Å unless a doubt says otherwise, by our optimiser, in which a learned potential only chooses the next point. Each energy is then a single point with a search for lower electronic states, magnetic ones included. The values in optB88-vdW, rev-vdW-DF2 and RPBE are such single points on r²SCAN+rVV10's structures, and not those methods' own minima or saddles. RPBE has no dispersion term, so can put a state that dispersion binds, as it does a large adsorbed molecule, far too high.", "search_for_reactions": "The sorts of reaction were chosen by rule, from the molecule's groups and the face's sites. Each was searched with the potential PET-MAD (PET-MAD-S 1.6, learned from r²SCAN without spin), with D3(BJ) added, from many conformers at a few sites of each kind, by climbing from half-made bonds and by driving them. DFT followed the likeliest paths of the likeliest sorts, going by their tops and by how firmly their products are held. A product is its own path's, and a lower one may lie at another site. A saddle has a negative curvature in DFT, and was followed down on both sides. No barrier was searched for between the layer and a path's own start. A lower path, or another reaction altogether, may exist.", "warnings": "The optimiser's points go through the program's interface for dynamics, which can warn of a trajectory's energy whenever the search jumps to an unrelated structure. A real change of electronic state at a given structure shows against its single point, and is then listed as a doubt.", "states": "All of these are r²SCAN+rVV10's, unless a key names another method. An atom's number is its place in the cell, and a bonded neighbour is any atom within about 1.3 times the sum of the covalent radii, which at a saddle can be a mere contact. Energies count from the surface before the step, with any arriving gas far away. An imaginary wavenumber is from DFT's curvature along a direction that the optimiser's model gave, so its size is a lower limit. The dipole is the whole cell's, and is positive where its positive end is on top. Lists of vibrations hold the other atoms still, and so can give a smaller imaginary one. Positions are those of the molecule and the atoms that hold it, with the vacuum along +z."}, "known_errors": ["This method's transition states missed our check against measurements: r²SCAN+rVV10 put 18 of 19, mostly of small molecules on silicon and metals, lower against the gas than experiments do, and was off by 0.38 eV on average (76% of their mean size, or 3.7 decades in a rate at 250 °C), and rev-vdW-DF2 by 0.30 eV (59%). A second check judged r²SCAN+rVV10's mean errors by pass marks that we fixed beforehand. Its measurements are mostly of small molecules, and its desorptions mostly of weakly bound ones, near 200 K. The 55 free-energy barriers to desorption from metals were 22% off, mostly too high, which passes, but is no better than guessing one value for all (rev-vdW-DF2 was 30% off, mostly too low, and misses). Without Au and Ag r²SCAN+rVV10's error is 32%, which would miss. The 31 on bare oxides and graphite were 18% off, which passes (rev-vdW-DF2 was 29% off, and misses). The 20 prefactors of desorption were 1.5 decades off, mostly too high, which only just passes, but is no better than guessing one value for all. The 16 free-energy barriers to a first reaction on metals were 26% off, mostly too low, which misses (rev-vdW-DF2 was 26% off, mostly too low, and misses). The 14 free-energy barriers to a layer's decomposition on metals were 51% off, mostly too high, which misses, and is no better than guessing one value for all (rev-vdW-DF2 was 50% off, and misses). The worst was four times too high, in a perfect layer that left its fragments no free site, and 3 more layers gave no value. The 10 chances that a precursor reacts at a collision were 4.2 decades off, too high in 8, which misses, and is no better than guessing one value for all (rev-vdW-DF2 was 4.0 decades off, too high in 8, and misses). About half of those references are our estimates from the dose that saturates a face, whereas the calculation is for its best site. The 12 chances that H₂ or CH₄ reacts at a collision with a metal were 1.6 decades off, too high in 12, which passes (rev-vdW-DF2 was 1.0 decades off, too high in 10, and passes). The 43 full layers' densities were 27% off, which misses. On metals the outcome was right for 42 of 43 molecules that react on heating, and 18 of 27 that leave whole, which misses. Another 5 of its slowest cases hadn't ended. No rate was checked for a precursor of Mo, Ru or Hf, on a native oxide, or for any precursor on a layer.", "Outside the rates, energies are electronic ones, extrapolated to no smearing, with no zero-point, thermal or entropy terms and no spin–orbit coupling. They hold for this slab and coverage, and the slab's size wasn't varied for this case.", "The layer is one small, perfect patch, and its neighbours' rearranging adds noise to every energy. A molecule beside a gap, a step or an earlier loss may go much sooner. One that has made further bonds to the face or to its neighbours, which this layer leaves out, may go much later.", "These are calculated steps on ideal slabs, and no forecast of whether or where a film grows, even where the methods agree. A rule that we built on such steps called 22 of 50 published cases of selective deposition rightly (44%), where always saying “no selectivity” gets 25.", "The TiSi₂(001) slab isn't in its lowest form. The values here count from the slab as it was prepared, unless they say otherwise. We didn't test whether a state has taken a lower form."], "doubts": ["Only the scission of one of each molecule's Si–C bonds was searched. Its other bonds may part far sooner.", "Some of these results are doubtful; see the notes after them."], "reactions": [{"sort": "Si–C scission", "equation": "C₅H₁₄NSi* → CH₂* + C₄H₁₂NSi*", "reacting_bonds": {"where_the_path's_search_began": "with the Si brought to a Ti atom bonded to eight Si and two Ti, for the first molecule that was tried", "bonds_to_break": ["Si97–C98"], "pairs_that_the_search_drew_together": ["Si97–Ti77"], "bonds_free_to_break_or_stay": ["N110–Ti76"]}, "outcome": "One saddle was found on the path.", "values": [{"quantity": "energy of the highest saddle, from the surface before it", "eV": {"r²SCAN+rVV10": 1.0, "optB88-vdW": 0.95, "rev-vdW-DF2": 0.86, "RPBE": 1.07}, "agreement": "The slab's 3 methods with dispersion agree on the sign, and span 0.14 eV, or 14% of r²SCAN+rVV10's value. RPBE, without dispersion, has the same sign as r²SCAN+rVV10."}, {"quantity": "reaction energy with all the products on the surface, from the surface before it", "eV": {"r²SCAN+rVV10": 0.37, "optB88-vdW": 0.4, "rev-vdW-DF2": 0.32, "RPBE": 0.64}, "agreement": "The slab's 3 methods with dispersion agree on the sign, and span 0.08 eV, or 22% of r²SCAN+rVV10's value. RPBE, without dispersion, has the same sign as r²SCAN+rVV10."}], "states": [{"state": "the path's start", "is": "a minimum", "energy_eV": 0.0, "lengths_Å": {"Si97–C98": 1.86, "Si97–Ti77": 4.62, "N110–Ti76": 2.43}}, {"state": "the saddle", "is": "a saddle", "energy_eV": 1.0, "lengths_Å": {"Si97–C98": 2.19, "Si97–Ti77": 4.52, "N110–Ti76": 2.27}, "imaginary_wavenumber_per_cm": 127, "bonded_neighbours_Å": {"Ti76": "N110 2.27, 8 Si at 2.67 to 2.83", "Ti77": "8 Si at 2.54 to 2.81", "Si97": "N110 1.87, C101 1.89, C105 1.90, C98 2.19, Si87 2.57", "C98": "H99 1.09, H100 1.11, Si87 1.96, Si97 2.19, Ti79 2.17", "N110": "C109 1.47, C111 1.47, Si97 1.87, Ti76 2.27"}, "bader_charges_e": {"Ti76": 1.37, "Ti77": 1.26, "Si97": 2.35, "C98": -1.3, "N110": -1.47}, "work_function_eV": 3.01, "dipole_e_Å": 0.75, "other_bonds_since_the_reactants": "Ti79–C98 and Si87–Si97 formed"}, {"state": "the path's end", "is": "a minimum", "energy_eV": 0.37, "lengths_Å": {"Si97–C98": 3.04, "Si97–Ti77": 4.41, "N110–Ti76": 2.32}, "bonded_neighbours_Å": {"Ti76": "N110 2.32, 8 Si at 2.63 to 2.88", "Ti77": "H99 2.14, 8 Si at 2.51 to 3.06, C98 2.51", "Si97": "N110 1.81, C101 1.89, C105 1.89, Si87 2.52", "C98": "H100 1.10, H99 1.13, Si93 1.92, Si87 1.96, Ti77 2.51", "N110": "C109 1.47, C111 1.47, Si97 1.81, Ti76 2.32"}, "bader_charges_e": {"Ti76": 1.34, "Ti77": 1.25, "Si97": 2.03, "C98": -1.45, "N110": -1.51}, "work_function_eV": 2.8, "dipole_e_Å": 0.94, "other_bonds_since_the_reactants": "Ti77–C98, Ti77–H99, Si87–Si97 and Si93–C98 formed, and Si87–Si93 parted"}], "vibrations_at_its_top": {"method": "r²SCAN+rVV10, harmonic, with imaginary wavenumbers written as negative", "moving_atoms": "C2H5Si2", "zero_point_energy_less_the_reactants_eV": -0.05, "wavenumbers_per_cm": [3104, 3098, 3093, 3012, 2891, 1456, 1454, 1309, 1259, 818, 803, 782, 721, 680, 668, 565, 450, 384, 357, 302, 294, 240, 218, 203, 176, 153, -72]}, "positions_Å": {"the saddle": "Ti76 5.90 8.61 12.63; Ti77 4.92 3.89 12.38; Ti79 1.39 7.03 12.43; Si87 4.11 6.55 12.65; Si97 4.57 7.58 14.97; C98 2.77 6.69 14.08; H99 2.56 5.82 14.70; H100 2.22 7.59 14.40; C101 5.13 6.05 15.92; C105 3.50 8.58 16.18; C109 6.00 9.98 15.46; N110 6.11 8.63 14.88; C111 7.33 8.03 15.44", "the path's end": "Ti76 5.91 8.64 12.60; Ti77 4.95 3.88 12.36; Si87 4.30 6.55 12.55; Si93 1.93 4.35 12.34; Si97 4.67 7.51 14.85; C98 3.17 5.25 13.49; H99 3.76 4.45 14.04; H100 2.64 5.68 14.36; C101 5.20 6.04 15.90; C105 3.17 8.21 15.75; C109 5.67 10.02 15.53; N110 6.01 8.72 14.91; C111 7.27 8.26 15.53"}, "notes_on_the_results": {"doubts": ["By the path's end, Si87–Si93 parted too. The energies include that."]}}], "rates": {"about": "Rates are by transition-state theory, from each named method's energies on r²SCAN+rVV10's structures, with a value for each temperature. The spread is the range of the methods' logarithms. rev-vdW-DF2 and optB88-vdW are close kin, so their agreement shows little. Gases are ideal, with their translation, rigid rotation, symmetry number and spin. Calculated vibrations are r²SCAN+rVV10's harmonic ones, of the whole molecule and of the surface's light atoms that it engages. A small imaginary one counts as real, and any under 50 cm⁻¹ is raised to that. Estimated vibrations come from a rule of ours, which turns a gas's rigid motions into soft vibrations and is fitted to calculated ones, so their prefactors are only typical ones. On 919 calculated states, most of them outside that fit, it misses the free energy's thermal part by 12% on average (about 13-fold in a rate at 280 °C), and by far more with bulky ligands, so it's shifted to match a like calculated state where there is one. “At once” marks a constant over kT/h, about 10¹³ s⁻¹, where this theory fails and no spread is given. A reaction's rate is how fast an unreacted site is converted for good, if that were its only reaction. A product can fall back until its by-product leaves, or until a further step uses it up, which is assumed to take a second. Only the time that a site spends unreacted is counted, so a rate can exceed that step's. Tunnelling, other conformers and a weakly bound molecule's free gliding are left out, so the spread isn't the whole error. These are single steps on an ideal face, and not rates of growth.", "celsius": [150, 250, 350, 450], "reactions": [{"equation": "C₅H₁₄NSi* → CH₂* + C₄H₁₂NSi*", "note": "By r²SCAN+rVV10 at 150 °C its product mostly falls back, so its rate rests on the assumed further step, and would be higher if that is quicker, as when its parts move apart on the metal or one of them desorbs.", "vibrations": "calculated and estimated", "over_its_transition_state": {"log10_prefactor_per_second_at_250_C": 13.1, "arrhenius_activation_energy_eV_at_250_C": {"r²SCAN+rVV10": 0.98, "rev-vdW-DF2": 0.84, "optB88-vdW": 0.94}, "log10_rate_constant_per_second": {"r²SCAN+rVV10": [1.5, 3.7, 5.2, 6.3], "rev-vdW-DF2": [3.1, 5.0, 6.3, 7.3], "optB88-vdW": [2.0, 4.1, 5.6, 6.6], "spread": [1.6, 1.3, 1.1, 1.0]}}, "log10_reverse_rate_constant_per_second": {"r²SCAN+rVV10": [5.4, 7.0, 8.0, 8.8], "rev-vdW-DF2": [6.6, 7.9, 8.8, 9.4], "optB88-vdW": [6.4, 7.7, 8.7, 9.3], "spread": [1.2, 0.9, 0.8, 0.6]}, "log10_rate_of_first_reaching_its_product_per_site_per_second": {"r²SCAN+rVV10": [1.5, 3.7, 5.2, 6.3], "rev-vdW-DF2": [3.1, 5.0, 6.3, 7.3], "optB88-vdW": [2.0, 4.1, 5.6, 6.6], "spread": [1.6, 1.3, 1.1, 1.0]}, "log10_rate_per_site_per_second": {"r²SCAN+rVV10": [-4.0, -3.3, -2.8, -2.5], "rev-vdW-DF2": [-3.5, -2.9, -2.5, -2.2], "optB88-vdW": [-4.4, -3.6, -3.1, -2.7], "spread": [0.9, 0.7, 0.6, 0.5]}}]}, "notes_on_the_results": {"doubts": ["This four-layer slab takes a slight (2×1) distortion, which is calculated and not a measured one.", "In C₅H₁₄NSi* → CH₂* + C₄H₁₂NSi* nothing was followed to the gas. Its products lie where the path ended, which may be far above their lowest places. So the molecule may decompose nearly as fast as it crosses that top."]}, "run_times": ["r²SCAN+rVV10 relaxation, with the learned potential PET-MAD choosing the steps, 2 runs (140 atoms): 130 to 199 s each on 16 vCPUs (AMD EPYC, Intel Xeon).", "r²SCAN+rVV10 single point, with a search for lower electronic states, 5 runs (140 atoms): 610 to 1,072 s each on 16 vCPUs (AMD EPYC, Intel Xeon).", "search for the step's paths with the learned potential PET-MAD and D3(BJ) (140 atoms): 1,315 s on 32 vCPUs (AMD EPYC).", "r²SCAN+rVV10 search for saddles and their ends in the DFT code, with the learned potential PET-MAD choosing the steps (140 atoms): 9,554 s on 16 vCPUs (Intel Xeon).", "rev-vdW-DF2 single point, with a search for lower electronic states (140 atoms): 2,145 s on 16 vCPUs (Intel Xeon).", "optB88-vdW single point, with a search for lower electronic states (140 atoms): 285 s on 16 vCPUs (AMD EPYC).", "RPBE single point, with a search for lower electronic states (140 atoms): 264 s on 16 vCPUs (AMD EPYC).", "rev-vdW-DF2 single points on 2 structures in the DFT code, with a search for lower electronic states (140 atoms): 510 s on 16 vCPUs (AMD EPYC).", "optB88-vdW single points on 2 structures in the DFT code, with a search for lower electronic states (140 atoms): 772 s on 16 vCPUs (Intel Xeon).", "RPBE single points on 2 structures in the DFT code, with a search for lower electronic states (140 atoms): 608 s on 16 vCPUs (AMD EPYC).", "r²SCAN+rVV10 force constants by finite differences in the DFT code, 4 runs (140 atoms): 257 to 1,693 s each on 16 vCPUs (AMD EPYC, Intel Xeon)."]}